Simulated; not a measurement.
{"formula": "Ag5(PO4)Se", "space_group": "P4/nmm", "property": "point defect", "of": {"defect": "Se on O's site"}, "method": {"name": "r²SCAN supercell at one k-point, searched from several starting structures in PBEsol, corrected for its size, and set against HSE06's band edges", "program": "VASP 6.6.1, with our DFT code for the band edges and the permittivity, and pydefect 0.10.1 for the correction"}, "notes": ["Charges from +2 to −2 were calculated, in a supercell of 66 atoms whose images lie 9.7 Å apart. There, at one mean-value k-point, away from Γ, VASP relaxed 14 defect structures with PBEsol, and then, with r²SCAN, the best at each charge that the defect held. A relaxation stops, often at its first step in the second functional, once it is predicted to gain under 4 meV more in the first or 8 meV in the second, and that gain is counted. One that runs out of steps may have up to 50 meV left. The size correction (after Kumagai and Oba) uses a static permittivity of 10.4 to 15.1 by axis.", "An electron that might trap itself beside it wasn't sought. Only the nearest neighbours are listed, so longer bonds may be left out.", "The remaining notes are on the crystal's structure and ground state.", "r²SCAN puts Cu's and Ag's filled d levels too high, so such a compound's gap is typically 0.8 to 1.5 eV too narrow, and can close."], "caution": "Some of these results are doubtful; see the notes after them.", "values": {"host_band_gap_eV": 1.35, "stable_charges": [0], "transition_levels": [], "formation_energy_with_fermi_level_at_valence_band_top_eV": {"0": 1.69}, "formation_energy_with_fermi_level_in_mid_gap_eV": 1.69, "growth_for_these_energies": {"favours_the_defect": "most", "chemical_potentials_from_elements_at_0_K_eV": {"Se": -0.04, "O": -1.42}, "in_equilibrium_with": ["solid Ag₂Se from the Materials Project", "solid AgPO₃ from the Materials Project"]}, "opposite_growth": {"chemical_potentials_from_elements_at_0_K_eV": {"Se": -0.84, "O": -1.1}, "in_equilibrium_with": ["elemental Ag", "O₂ gas at 1000 K and 1 bar", "solid Ag₃PO₄ (structure by analogy)"], "adds_to_formation_energy_eV": 1.11}}, "structure": {"origin_choice": 2, "cell": {"a": 6.872, "c": 7.29}, "sites": [["Ag", "2c", 0.25, 0.25, 0.0308], ["Ag", "8j", 0.032, 0.032, 0.3053], ["P", "2a", 0.75, 0.25, 0], ["O", "8i", 0.25, 0.5656, 0.8775], ["Se", "2c", 0.25, 0.25, 0.5082]], "relaxed_in": "r²SCAN", "starting_structure": "a calculated one from the Materials Project"}, "ground_state": {"method": "r²SCAN", "program": "our DFT code", "energy_above_hull_meV_per_atom": 0, "magnetic_order": "none"}, "notes_on_the_results": {"notes": ["Aligned by the mean electrostatic potential, HSE06's valence-band top lies 0.53 eV below r²SCAN's, and its conduction-band bottom 0.22 eV above r²SCAN's, whose gap is 0.60 eV with the supercell's settings. Unless it is said below, a deep level stays put while those edges move, so its depth changes by that edge's shift.", "The defect is neutral at every Fermi level, with no level in the gap.", "At a charge of 0, it has 1 P at 2.21 Å and 3 Ag at 2.50 to 2.54 Å, where O had 1 P at 1.55 Å and 3 Ag at 2.36 to 2.44 Å, and lies 0.3 Å off the site.", "O₂ is taken as no richer than at 1000 K and 1 bar, and all else is at 0 K. The supercell's shape and volume were held, and the strain around this Se reaches its images, so the formation energies may be too high or too low."], "on_the_method": {"known_error": "This sort of defect wasn't checked systematically, but donors' levels deeper than 0.1 eV were 0.4 eV from measured ones on average, and anion vacancies' 0.6 eV; formation energies were 0.5 eV off for Schottky and Frenkel pairs, nearly all in halides, and a like calculation of neutral oxygen vacancies was 0.8 eV off."}}, "run_times": {"this_property": ["Our DFT code, r²SCAN single point (22 atoms, 36 k-points): 24 s on 4 vCPUs (Intel Xeon).", "Our DFT code, HSE06 single point with band energies (22 atoms, 54 k-points, bands at 1 k-point): 3.4 min on 16 vCPUs (Intel Xeon).", "Our DFT code, r²SCAN single point with band energies (22 atoms, 54 k-points, bands at 4 k-points): 37 s on 4 vCPUs (Intel Xeon).", "Our DFT code, r²SCAN DFPT Γ-point phonons, permittivity and Born charges with their ground state (22 atoms, 5×5×5 k-mesh, 8×8×8 k-mesh for the density and further k-points of its own for the field's response): 18 s on one H100 GPU.", "pydefect, finite-size charge corrections, 11 runs: 2 to 3 s each on 4 vCPUs (Intel Xeon), summing to 24 s.", "Its runs, timed or not, include those on the perfect crystal, and any on an element, but not those behind its hull of competing phases."]}}